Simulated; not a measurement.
{"conductor": "RuAl (CsCl type)", "grain_boundary": "asymmetric 52.2° boundary (3 -4 0)/(2 -11 10) (Σ75)", "guest": "F", "series": ["3.0 guests per nm² at the asymmetric 52.2° boundary (3 -4 0)/(2 -11 10) (Σ75) of RuAl (CsCl type)"], "method_of_the_energies": "Plane-wave PAW DFT in our DFT code, at 0 K, without vibrations or spin–orbit coupling. The periodic cell has 310 atoms, and two boundaries about 16 Å apart, which an inversion makes alike. r²SCAN relaxed its atoms (to 0.015 eV/Å, on a coarser mesh, and without the program's test for saddles) and its third vector. The energies are single points on a mesh of 16 k-points in the whole zone, in a single layer along the normal, with a Gaussian smearing of 0.15 eV extrapolated to none, and with the search for lower electronic states on. Those in PBEsol and RPBE are on r²SCAN's structures, scaled evenly to each method's own bulk volume. The plane waves fade out smoothly around 570 eV in r²SCAN, 510 eV in PBEsol and 510 eV in RPBE. The segregation energy is the mean cost of moving a guest to the boundary from the perfect crystal, so a negative one favours the boundary. In the perfect crystal the guest is taken as an added atom, and has the lowest of 2 forms that r²SCAN relaxed, in holes that a learned potential proposed. That cell is fixed, and has 144 sites and 70 k-points. Any of the host's formula units that are gained or lost count at the bulk's energy. The clean boundary has the same cutoffs and k-points.", "method_of_the_resistance": "Landauer transmission at zero bias between two semi-infinite perfect crystals, from plane-wave PAW DFT in our DFT code, in r²SCAN, PBEsol and LAK (the meta-GGA of Lebeda, Aschebrock and Kümmel), all on one structure. The junction's potential comes from a slab of 458 atoms, with about 15 Å or more of each crystal, k-points that span 38 Å or more, a Gaussian smearing of 0.1 eV and no search for lower electronic states. Each crystal's potential comes from a bulk run of its own. The plane waves fade out smoothly around 570 eV in r²SCAN, 510 eV in PBEsol and 570 eV in LAK. The conductance per area, G, is averaged over the electrons' energies at 300 K, with the atoms at rest, and is summed over 50 inequivalent k-points in r²SCAN, on a fixed mesh of 12×8. With G₁ and G₂ the perfect crystals' ballistic conductances, the specific resistance is 1/G − (1/G₁ + 1/G₂)/2, a formula that takes the arriving electrons' directions to be randomised. 1 fΩ m² is 10⁻¹⁵ Ω m². The junction is one boundary of the periodic cell, cut midway to the next on each side, and not relaxed again. The program's second, refined self-consistent run was left out.", "structure_found_by": "The clean boundary is the lowest that r²SCAN relaxed after a search on learned potentials. Each of its repeats was given 4 guests. 4 independent searches, and one more from their best, made 7,824 trials on the learned NEP89 and PET-MAD-XS, many with annealing, that varied the guests' places and the host's atoms. The learned PET-MAD ranked the best, and another learned potential annealed the lowest again. r²SCAN relaxed 25 candidates, and this is the lowest that ended soundly, as the relaxation's mesh ranked them. No larger repeat was tried, and the search kept the boundary to a layer about 10 Å thick. The host could rebuild, so the added resistance includes any change of the host's own form, and the segregation energy any gain that the clean boundary's search had missed.", "tests": "For three lone O and C atoms at such boundaries in Ru and Cu, finer meshes at the boundary changed the segregation energy by at most 0.025 eV (2.5%). A finer sum over k-points, with 15 Å of each crystal in place of 11, changed the added resistance by at most 3% of itself. Thicker grains weren't tested with a guest. Without one, grains about 1.7 times as thick changed the resistance by 7% in MoSi2, by 4% in Cu and by under 2% in seven other conductors. On 15 ordered grain boundaries in 11 conductors, 25 Å of each crystal in the slab changed the resistance by at most 0.5%. As a second code, SIESTA with TBtrans repeated 21 of our smaller general boundaries and faults in PBEsol, on the same structures and by the same formula. Of those, 9 had guests, and all were drawn at random. Our DFT code's whole resistance differed from SIESTA's by a median 0.9%, and by at most 19%.", "lab_check": "We found no usable measurement of what a known amount of an impurity adds to a boundary's resistance. On elemental metals' clean boundaries this method missed its lab check, as in earlier studies, since real polycrystals resisted up to several times as much. These energies haven't been compared with measurements.", "geometry": {"chosen": "At random, from the boundaries with unlike planes on the two sides that fit a small periodic cell, are turned by over 15° and lie over 10° from a symmetric one, leaving out those near Σ3 to Σ11. It stands for a general boundary, but isn't a draw from a real film's.", "lower grain": {"plane": "(3 -4 0)", "along_x": "[0 0 -1]"}, "upper grain": {"plane": "(2 -11 10)", "along_x": "[-1 -2 -2]"}, "disorientation_deg": 52.2, "that_smallest_equivalent_rotation's_axis_from_the_boundary's_normal_deg": 90, "sigma": 75, "largest_strain_of_either_grain_in_the_plane_percent": 0.0, "r²SCAN_lattice_constants_A": [2.983, 2.983, 2.983]}, "doubts": ["Some of these results are doubtful; see the notes after them."], "guests_per_nm2": 3.0, "resistance": {"r²SCAN": {"specific_resistance_fOhm_m2": 2.06, "conductance_per_fOhm_m2": 0.3579, "perfect_crystal's_ballistic_conductance_per_fOhm_m2": {"lower grain": 1.36, "upper grain": 1.36}, "percent_of_channels_reflected": {"lower grain": 73.6, "upper grain": 73.7}, "percent_that_must_reflect_for_want_of_a_channel_at_the_same_wavevector_of_this_cell": {"lower grain": 4.0, "upper grain": 4.0}, "change_in_the_resistance_on_every_other_k_point_percent": 0.5}, "PBEsol": {"specific_resistance_fOhm_m2": 1.92, "conductance_per_fOhm_m2": 0.3773, "perfect_crystal's_ballistic_conductance_per_fOhm_m2": {"lower grain": 1.36, "upper grain": 1.37}, "percent_of_channels_reflected": {"lower grain": 72.3, "upper grain": 72.4}, "percent_that_must_reflect_for_want_of_a_channel_at_the_same_wavevector_of_this_cell": {"lower grain": 4.0, "upper grain": 4.0}, "change_in_the_resistance_on_every_other_k_point_percent": 0.5}, "LAK": {"specific_resistance_fOhm_m2": 2.23, "conductance_per_fOhm_m2": 0.3369, "perfect_crystal's_ballistic_conductance_per_fOhm_m2": {"lower grain": 1.35, "upper grain": 1.36}, "percent_of_channels_reflected": {"lower grain": 75.1, "upper grain": 75.2}, "percent_that_must_reflect_for_want_of_a_channel_at_the_same_wavevector_of_this_cell": {"lower grain": 4.0, "upper grain": 4.0}, "change_in_the_resistance_on_every_other_k_point_percent": 1.1}}, "its_range_across_methods_as_percent_of_their_mean": 15.2, "resistivity_that_one_such_boundary_across_a_line_every_10_nm_would_add_uOhm_cm": {"r²SCAN": 20.6, "PBEsol": 19.2, "LAK": 22.3}, "the_clean_boundary": {"r²SCAN_energy_J_m2": 1.7, "specific_resistance_fOhm_m2": {"r²SCAN": 1.34, "PBEsol": 1.28, "LAK": 1.41}}, "added_resistance": {"fOhm_m2": {"r²SCAN": 0.72, "PBEsol": 0.64, "LAK": 0.82}, "as_percent_of_the_clean": {"r²SCAN": 53.6, "PBEsol": 49.9, "LAK": 57.9}, "agreement": "Every method has the resistance rise.", "fOhm_m2_on_every_other_k_point": {"r²SCAN": 0.74, "PBEsol": 0.65, "LAK": 0.84}}, "the_boundary": {"about": "In r²SCAN, against the perfect crystal with as many atoms. An atom is disturbed if its dozen or so nearest neighbours lie, as a root mean square, over 0.26 Å from their places on either side, where one of the wrong element counts as missing. Those counts, the distances and the holes are of the host's atoms alone. A guest's neighbours reach to 1.25 times its shortest bond to another element, allowing for the atoms' sizes.", "guests": [{"height_over_the_boundary's_plane_A": 0.0, "neighbours_A": [["Al", 1.79], ["Al", 1.82]], "Voronoi_volume_A3": 16.7, "Bader_charge_e": -0.99}, {"height_over_the_boundary's_plane_A": 0.0, "neighbours_A": [["Al", 1.76], ["Al", 1.77]], "Voronoi_volume_A3": 13.2, "Bader_charge_e": -0.98}, {"height_over_the_boundary's_plane_A": -0.2, "neighbours_A": [["Al", 1.81], ["Al", 1.85]], "Voronoi_volume_A3": 15.9, "Bader_charge_e": -1.0}, {"height_over_the_boundary's_plane_A": -0.1, "neighbours_A": [["Al", 1.75], ["Al", 1.75]], "Voronoi_volume_A3": 14.5, "Bader_charge_e": -0.98}], "the_guest_in_the_bulk": {"sort": "an added atom", "neighbours_A": [["Al", 1.9], ["Al", 1.9], ["Ru", 2.13], ["Ru", 2.13]], "Voronoi_volume_A3": 10.2, "Bader_charge_e": -0.97}, "host's_atoms_gained_by_each_repeat": -4, "with_the_guests": {"repeat's_area_A2": 133.5, "excess_volume_A3_per_A2": 0.9, "disturbed_atoms_per_nm2": 45.7, "thickness_of_their_layer_A": 7.0, "change_in_pairs_within_2.78_A_per_nm2": {"Al–Al": 4.5, "Al–Ru": -47.2, "Ru–Ru": 19.5}, "shortest_distances_A": {"Al–Al": {"here": 2.65, "in_the_bulk": 2.98}, "Al–Ru": {"here": 2.41, "in_the_bulk": 2.58}, "Ru–Ru": {"here": 2.45, "in_the_bulk": 2.98}}, "roomiest_hole's_distance_to_its_atoms_A": {"here": 2.9, "in_the_bulk": 1.67}}, "clean": {"repeat's_area_A2": 133.5, "excess_volume_A3_per_A2": 0.36, "disturbed_atoms_per_nm2": 35.2, "thickness_of_their_layer_A": 5.2, "change_in_pairs_within_2.78_A_per_nm2": {"Al–Al": 6.7, "Al–Ru": -33.0, "Ru–Ru": 10.5}, "shortest_distances_A": {"Al–Al": {"here": 2.46, "in_the_bulk": 2.98}, "Al–Ru": {"here": 2.38, "in_the_bulk": 2.58}, "Ru–Ru": {"here": 2.37, "in_the_bulk": 2.98}}, "roomiest_hole's_distance_to_its_atoms_A": {"here": 2.21, "in_the_bulk": 1.67}}}, "structure": {"repeat_in_the_plane_A": [[8.9491, 0.0, 0.0], [-2.983, 14.9152, 0.0]], "lower_crystal": {"fills_the_heights_below_A": -0.149, "vectors_A": [[-2.983, 0.0, 0.0], [0.0, -14.9152, 0.0], [0.0, -4.1763, 0.5966]], "atoms_A": [["Ru", 1.492, 7.458, 0.0], ["Al", 0.0, 9.546, -0.298]]}, "atoms_between_A": [["Ru", 1.488, 7.461, -0.001], ["Ru", -1.492, 7.458, 0.0], ["Ru", 4.478, 7.454, 0.002], ["Al", 2.983, 5.371, 0.319], ["Al", -0.003, 5.371, 0.321], ["Al", 5.975, 5.367, 0.33], ["Ru", 4.479, 3.285, 0.676], ["Ru", 1.489, 3.286, 0.678], ["Ru", 7.464, 3.28, 0.681], ["Al", 0.0, 1.205, 0.959], ["Al", 2.978, 1.212, 0.96], ["Al", 5.975, 1.207, 0.966], ["Ru", 1.481, 14.021, 1.143], ["Ru", 4.477, 14.022, 1.152], ["Ru", -1.487, 14.021, 1.155], ["Al", 2.988, 11.919, 1.381], ["Al", -0.021, 11.916, 1.391], ["Al", 5.972, 11.917, 1.394], ["Ru", 1.484, 9.848, 1.758], ["Ru", 4.477, 9.838, 1.769], ["Ru", -1.496, 9.837, 1.771], ["Al", -0.009, 7.741, 2.064], ["Al", 2.98, 7.741, 2.064], ["Al", 5.97, 7.734, 2.07], ["Ru", 1.491, 5.654, 2.41], ["Ru", 4.471, 5.649, 2.415], ["Ru", 7.468, 5.654, 2.426], ["Al", 5.983, 3.597, 2.797], ["Al", 2.986, 3.59, 2.796], ["Al", -0.006, 3.593, 2.806], ["Ru", 4.482, 1.511, 3.06], ["Ru", 1.489, 1.508, 3.068], ["Ru", 7.463, 1.497, 3.09], ["Al", 2.969, 14.338, 3.197], ["Al", 5.985, 14.34, 3.22], ["Al", -0.007, 14.35, 3.235], ["Ru", 1.481, 12.237, 3.427], ["Ru", 4.485, 12.228, 3.458], ["Ru", -1.509, 12.227, 3.493], ["Al", 2.997, 10.169, 3.849], ["Al", 5.961, 10.127, 3.869], ["Al", -0.029, 10.185, 3.871], ["Ru", 1.473, 8.058, 4.141], ["Ru", 4.473, 8.015, 4.161], ["Ru", -1.499, 8.027, 4.183], ["Al", 5.969, 5.93, 4.464], ["Al", 2.968, 5.958, 4.468], ["Al", 0.015, 5.963, 4.482], ["Ru", 1.496, 3.916, 4.938], ["Ru", 4.492, 3.911, 4.943], ["Ru", 7.462, 3.923, 4.981], ["Al", 2.976, 1.818, 5.187], ["Al", 5.993, 1.872, 5.238], ["Al", 0.034, 1.837, 5.251], ["Al", 2.958, 12.584, 5.341], ["Ru", 4.453, 14.676, 5.356], ["Ru", 1.554, 14.713, 5.371], ["Al", 0.033, 12.618, 5.39], ["Ru", -1.531, 14.64, 5.396], ["Al", 5.918, 12.597, 5.432], ["Ru", 1.51, 10.631, 5.931], ["Al", 2.954, 8.547, 5.987], ["Al", -0.006, 8.634, 6.018], ["Ru", 4.601, 10.395, 6.12], ["Al", 5.958, 8.14, 6.166], ["Ru", -1.685, 10.464, 6.171], ["Al", 2.995, 4.026, 6.957], ["Al", 0.053, 4.092, 7.011], ["Al", 5.937, 4.049, 7.094], ["Al", -0.003, 14.856, 7.338], ["Ru", 4.268, 12.542, 7.381], ["Ru", -1.396, 12.568, 7.399], ["Ru", 4.54, 2.022, 7.451], ["Ru", 1.494, 12.77, 7.482], ["F", 3.147, 5.751, 7.497], ["Ru", 1.507, 2.045, 7.506], ["Ru", 7.523, 2.122, 7.507], ["Ru", 3.147, 14.866, 7.542], ["Ru", 5.804, 14.632, 7.549], ["F", 0.331, 7.964, 7.6], ["F", 2.611, 8.121, 7.668], ["F", -0.314, 5.709, 7.689], ["Al", 4.694, 6.227, 8.399], ["Ru", 5.969, 8.363, 8.565], ["Al", -0.829, 7.171, 8.65], ["Al", -1.322, 10.265, 8.946], ["Al", 3.592, 8.835, 8.946], ["Ru", 5.036, 10.888, 9.032], ["Al", 2.55, 11.463, 9.306], ["Ru", 0.053, 12.346, 9.433], ["Al", -2.554, 12.999, 9.544], ["Ru", 1.92, 0.158, 9.586], ["Ru", 3.94, 13.659, 9.611], ["Al", 1.472, 14.425, 9.669], ["Ru", 5.97, 1.482, 9.687], ["Al", 8.443, 0.897, 9.745], ["Al", 3.4, 2.221, 9.782], ["Ru", 0.93, 3.045, 9.815], ["Ru", 4.994, 4.22, 9.833], ["Al", 7.419, 3.563, 9.989], ["Al", 2.558, 5.021, 10.353], ["Ru", 0.042, 5.605, 10.471], ["Al", 6.437, 6.378, 10.551], ["Ru", 4.004, 7.072, 10.633], ["Ru", -0.984, 8.443, 10.786], ["Al", 1.486, 7.753, 10.8], ["Al", 5.501, 9.176, 11.033], ["Ru", 2.996, 9.836, 11.073], ["Al", 0.509, 10.508, 11.163], ["Ru", -1.958, 11.252, 11.264], ["Al", 4.505, 11.904, 11.435], ["Ru", 1.99, 12.653, 11.471], ["Al", -0.536, 13.414, 11.646], ["Ru", 5.914, 14.093, 11.685], ["Al", 3.42, 14.808, 11.807], ["Ru", 3.929, 0.588, 11.814], ["Al", 1.45, 1.277, 11.865], ["Ru", 7.928, 1.952, 11.974], ["Al", 5.454, 2.64, 12.043], ["Ru", 2.968, 3.301, 12.123], ["Ru", 6.958, 4.693, 12.344], ["Al", 0.501, 3.985, 12.356], ["Al", 4.489, 5.346, 12.454], ["Ru", 2.005, 6.077, 12.626], ["Al", -0.493, 6.786, 12.734], ["Ru", 5.965, 7.468, 12.861], ["Al", 3.477, 8.167, 12.96], ["Ru", 0.997, 8.872, 13.041], ["Al", -1.476, 9.556, 13.129], ["Ru", 4.985, 10.258, 13.291], ["Al", 2.487, 10.96, 13.362], ["Ru", 0.002, 11.66, 13.44], ["Al", -2.483, 12.366, 13.539], ["Ru", 3.971, 13.061, 13.655], ["Al", 1.476, 13.773, 13.728], ["Ru", -1.015, 14.486, 13.848], ["Al", 8.425, 0.257, 13.928], ["Ru", 5.944, 0.955, 14.014], ["Al", 3.464, 1.652, 14.105], ["Ru", 0.988, 2.314, 14.202], ["Al", 7.451, 3.029, 14.279], ["Ru", 4.966, 3.711, 14.36], ["Al", 2.488, 4.392, 14.48], ["Ru", -0.005, 5.106, 14.617], ["Al", 6.461, 5.783, 14.697], ["Ru", 3.98, 6.488, 14.797], ["Al", 1.49, 7.185, 14.908], ["Ru", -1.004, 7.882, 15.036], ["Al", 5.463, 8.572, 15.159], ["Ru", 2.981, 9.275, 15.246], ["Al", 0.493, 9.973, 15.33], ["Ru", -1.992, 10.66, 15.429], ["Al", 4.476, 11.359, 15.541], ["Ru", 1.988, 12.058, 15.628], ["Al", -0.498, 12.75, 15.699], ["Ru", 5.965, 13.453, 15.82], ["Al", 3.475, 14.151, 15.911]], "upper_crystal": {"fills_the_heights_above_A": 15.961, "vectors_A": [[-8.9491, 0.0, 0.0], [2.983, -14.9152, 0.0], [3.9774, 1.3921, 0.1989]], "atoms_A": [["Ru", 8.944, -1.46, 15.812], ["Al", 6.458, -0.764, 15.911]]}}, "notes_on_the_results": {"doubts": ["The host has changed its form, which the added resistance includes. With the guests taken out again, r²SCAN relaxes it to 5.22 eV a repeat above the clean form, where it has 1.85 fΩ m² against the clean form's 1.34.", "The segregation energy counts from the guest as an added atom in the bulk. ", "Moments lower the guest's cell of the bulk by 0.02 eV in r²SCAN (with up to 0.5 μB). Not every method gains by them, so they may be a functional's error. The energy takes that state, unrelaxed, but the structure and the resistance are those of the higher state without spin.", "In PBEsol: a crystal's potential in the slab strays from its bulk's by over 0.15 eV somewhere, so the slab may be too short."]}, "run_times": ["search for the boundary's low forms, on the learned potentials NEP89, PET-MAD-XS and PET-MAD, 5 runs: 7,629 to 7,694 s each on 32 vCPUs (AMD EPYC, Intel Xeon).", "anneals by molecular dynamics, and relaxations with a learned potential, and not DFT, 3 runs (310 to 318 atoms): 733 to 754 s each on one shared H100.", "r²SCAN relaxation of a form of the boundary, in our DFT code, 25 runs (310 to 318 atoms): 18 to 32 s each on one H100.", "r²SCAN single points of the grains' perfect crystals, in our DFT code (2 atoms): 7 s on 16 vCPUs (AMD EPYC 9R45).", "r²SCAN relaxation of the clean boundary, in our DFT code (310 atoms): 95 s on 32 vCPUs (Intel Xeon).", "relaxations of the guest in the perfect crystal's holes, on the learned potential PET-MAD (145 atoms): 108 s on 32 vCPUs (AMD EPYC).", "r²SCAN relaxation of the guest in the perfect crystal, in our DFT code, 2 runs (145 atoms): 357 to 529 s each on 16 vCPUs (Intel Xeon, Intel Xeon Platinum 8488C).", "r²SCAN single point of the perfect supercell, in our DFT code (144 atoms): 46 s on 16 vCPUs (AMD EPYC).", "r²SCAN single point of the guest in the perfect crystal, in our DFT code (145 atoms): 141 s on one H100.", "r²SCAN single point of the perfect supercell, in our DFT code (144 atoms): 73 s on one H100.", "PBEsol relaxation of the bulk, in our DFT code (2 atoms): 6 s on 16 vCPUs (AMD EPYC).", "PBEsol single point of the guest in the perfect crystal, in our DFT code (145 atoms): 42 s on one H100.", "PBEsol single point of the perfect supercell, in our DFT code (144 atoms): 30 s on one H200.", "RPBE relaxation of the bulk, in our DFT code (2 atoms): 6 s on 16 vCPUs (AMD EPYC).", "RPBE single point of the guest in the perfect crystal, in our DFT code (145 atoms): 47 s on one H100.", "RPBE single point of the perfect supercell, in our DFT code (144 atoms): 30 s on one H200.", "r²SCAN single point of the bicrystal with its guests, in our DFT code (310 atoms): 401 s on one H100.", "r²SCAN single points of the grains' perfect crystals, in our DFT code (2 atoms): 14 s on one H100.", "PBEsol single point of the bicrystal with its guests, in our DFT code (310 atoms): 69 s on one H100.", "PBEsol single points of the grains' perfect crystals, in our DFT code (2 atoms): 10 s on one H200.", "RPBE single point of the bicrystal with its guests, in our DFT code (310 atoms): 74 s on one H100.", "RPBE single points of the grains' perfect crystals, in our DFT code (2 atoms): 10 s on one H200.", "r²SCAN single point of the bicrystal, in our DFT code (310 atoms): 301 s on one H100.", "PBEsol single point of the bicrystal, in our DFT code (310 atoms): 63 s on one H200.", "RPBE single point of the bicrystal, in our DFT code (310 atoms): 69 s on one H200.", "r²SCAN transmission in our DFT code, 3 runs (454 to 458 atoms): 943 to 959 s each on one H100.", "PBEsol transmission in our DFT code (458 atoms): 747 s on one H100.", "LAK transmission in our DFT code (458 atoms): 998 s on one H100.", "PBEsol transmission in our DFT code (458 atoms): 364 s on one H200.", "LAK transmission in our DFT code (458 atoms): 441 s on one H200.", "r²SCAN relaxation of the boundary with its guests taken out again, in our DFT code (302 atoms): 24 s on one H100."]}